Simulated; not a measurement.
{"formula": "Y3WB7", "space_group": "Cmcm", "property": "Seebeck coefficient against doping and temperature", "of": {"carriers": "electrons"}, "method": {"name": "Boltzmann equation at a constant relaxation time, on HSE06's bands with spin–orbit coupling, as our own script fitted them to its levels and r²SCAN's", "program": "The DFT code and BoltzTraP2 26.3.1", "known_error": "In our tests on five undoped semimetals at 300 K, it had the wrong sign in two, and missed the measured coefficients by 8 to 79 μV/K, while it gave another, Fe₂VAl, a false gap of about 1 eV. In later tests with the DFT code on ScAs and WSi₂, whose bands overlap by over 1 eV, it had the right signs, and missed their small coefficients by up to 7 μV/K. Our only test on a doped crystal whose bands overlap by over 0.1 eV in r²SCAN was Cu₃SbSe₄, which is really a semiconductor, and there it missed measured coefficients by up to 370 μV/K. Our checks add no k-points between the lines that a note describes, so a value can occasionally be off by several times what they show, above all where many bands cross near an edge, as in a supercell."}, "notes": ["Each mass is that of one parabolic band with as many electrons and the same conductivity or Seebeck coefficient. Those are of the electrons alone, and count the undoped crystal's own among them.", "The values without an axis are for grains of all orientations side by side.", "While one sign of carrier conducts, the coefficient depends on how the relaxation time changes with energy, and not on its length. The second set of values has scattering in proportion to the density of states, which in doped crystals missed measurements by more, nearly always falling short, and sometimes had the wrong sign. Among undoped semimetals it had the measured sign in CoSi, NbP, NbAs, TaAs and ScAs, but on r²SCAN's bands not in Fe₂VAl.", "Doping only moves the Fermi level in the static crystal's bands, which is crude at 10²¹ per cm³. Phonon drag and polarons are left out, and whether the crystal can be so doped or so heated isn't calculated."], "caution": "Some of these results are doubtful; see the notes after them.", "structure": {"cell": {"a": 3.468, "b": 15.999, "c": 9.483}, "sites": [["Y", "4c", 0, 0.2436, 0.25], ["Y", "8f", 0, 0.1066, 0.5602], ["W", "4c", 0, 0.0536, 0.25], ["B", "4c", 0, 0.4563, 0.25], ["B", "8f", 0, 0.2724, 0.5337], ["B", "8f", 0, 0.3655, 0.6473], ["B", "8f", 0, 0.4802, 0.5924]], "relaxed_in": "r²SCAN", "starting_structure": "a measured one from the Crystallography Open Database"}, "values": {"net_doping_per_cm3": [1e+18, 1e+19, 1e+20, 1e+21], "seebeck_coefficient_microvolt_per_K": {"300 K": [-31, -32, -38, -27], "600 K": [-16, -17, -25, -47], "900 K": [-12, -12, -17, -47]}, "seebeck_coefficient_with_scattering_by_density_of_states_microvolt_per_K": {"300 K": [-1, -1, -6, -15], "600 K": [-2, -3, -5, -16], "900 K": [-9, -9, -9, -14]}, "seebeck_coefficient_by_axis_microvolt_per_K": {"a": {"300 K": [-38, -39, -47, -29], "600 K": [-20, -21, -30, -56], "900 K": [-15, -15, -21, -57]}, "b": {"300 K": [-17, -18, -24, -25], "600 K": [-10, -11, -16, -38], "900 K": [-13, -13, -16, -36]}, "c": {"300 K": [-33, -34, -37, -23], "600 K": [-17, -17, -24, -39], "900 K": [-6, -7, -11, -36]}}, "conductivity_over_relaxation_time_1e18_per_ohm_m_s": {"300 K": [42, 42, 45, 75], "600 K": [52, 52, 54, 74], "900 K": [64, 64, 64, 76]}, "conductivity_over_relaxation_time_by_axis_1e18_per_ohm_m_s": {"a": {"300 K": [55, 56, 60, 110], "600 K": [74, 74, 76, 110], "900 K": [93, 93, 94, 120]}, "b": {"300 K": [34, 35, 36, 53], "600 K": [41, 41, 41, 53], "900 K": [47, 47, 47, 54]}, "c": {"300 K": [35, 36, 38, 61], "600 K": [43, 43, 44, 58], "900 K": [51, 51, 51, 59]}}, "undoped_seebeck_coefficient_microvolt_per_K": {"300 K": -31, "600 K": -16, "900 K": -12}, "undoped_seebeck_coefficient_with_scattering_by_density_of_states_microvolt_per_K": {"300 K": 0, "600 K": -2, "900 K": -9}, "undoped_seebeck_coefficient_by_axis_microvolt_per_K": {"a": {"300 K": -37, "600 K": -20, "900 K": -15}, "b": {"300 K": -17, "600 K": -10, "900 K": -12}, "c": {"300 K": -33, "600 K": -17, "900 K": -6}}, "undoped_conductivity_over_relaxation_time_1e18_per_ohm_m_s": {"300 K": 42, "600 K": 52, "900 K": 64}, "undoped_conductivity_over_relaxation_time_by_axis_1e18_per_ohm_m_s": {"a": {"300 K": 55, "600 K": 74, "900 K": 93}, "b": {"300 K": 34, "600 K": 41, "900 K": 47}, "c": {"300 K": 35, "600 K": 43, "900 K": 51}}, "undoped_carriers_of_each_sign_per_cm3": {"300 K": 2e+20, "600 K": 3.3e+20, "900 K": 5.2e+20}, "fermi_level_above_the_conduction_band_bottom_eV": {"300 K": [0.1, 0.11, 0.12, 0.22], "600 K": [0.1, 0.1, 0.11, 0.21], "900 K": [0.1, 0.1, 0.11, 0.2]}, "conductivity_mass_in_electron_masses": {"300 K": [0.23, 0.23, 0.25, 0.4], "600 K": [0.33, 0.33, 0.34, 0.45], "900 K": [0.43, 0.43, 0.44, 0.53]}, "seebeck_mass_in_electron_masses": {"300 K": [1.5, 1.5, 1.5, 1.2], "600 K": [1.4, 1.4, 1.4, 1.3], "900 K": [1.4, 1.4, 1.4, 1.3]}, "highest_power_factor_over_relaxation_time_1e10_W_per_m_K2_s": {"300 K": 9.3, "600 K": 16, "900 K": 16}, "doping_at_that_power_factor_per_cm3": {"300 K": 4e+20, "600 K": 1e+21, "900 K": 1e+21}, "seebeck_coefficient_at_that_power_factor_microvolt_per_K": {"300 K": -41, "600 K": -47, "900 K": -47}, "overlap_of_these_bands_eV": 0.23}, "ground_state": {"method": "r²SCAN", "program": "dft", "energy_above_hull_meV_per_atom": 0, "magnetic_order": "none"}, "notes_on_the_results": {"notes": ["The bands are r²SCAN's, corrected by a fit to HSE06's own levels at 51 k-points. Near the edges the fit misses a point that is left out of it by about 12 meV, on average.", "The bands have an overlap of 0.23 eV. A narrow gap or an overlap can change much with the method, and these results with it. HSE06 was made self-consistent on a thin k-mesh, which can widen a narrow gap by about 0.05 eV.", "Within 0.3 eV of their bottom, the conduction bands have minima at a point near k = (0.08, 0.16, 0) (4 valleys), at a point near k = (0.17, 0.37, 0.33) (8 valleys, 0.02 eV higher), at a point near k = (0.21, 0.51, 0) (4 valleys, 0.06 eV higher), at a point near k = (0.08, 0.99, 0) (2 valleys, 0.07 eV higher) and further off at other points. Here k is in the reciprocal axes of the conventional cell. Valleys with a barrier of under 15 meV between them count as one. Where two bands cross, the interpolation can make the crossing look like a valley.", "The sums count the calculated bands' states within 1.2 eV of the band edges, with BoltzTraP2's limit on the Fermi function's argument (fd._FD_XMAX) set to 60. For the second set, our script finds the mean squared velocity at each energy in bins of 0.005 meV, on up to eight randomly shifted k-meshes.", "BoltzTraP2 interpolated the bands from 2,441 k-points that symmetry leaves distinct, and misses further points near the edges by about 3 meV. The crystal's lattice planes lie up to 9.5 Å apart, so each k-point near a band edge was put on a line of 16 across the zone, at right angles to those planes. As a check, the sums were repeated with lines of half as many, and with a Fourier series that is smoother from one line to the next, and on a coarser mesh of the interpolated bands, each time with other random shifts. That changes the given tables of Seebeck coefficients and conductivities by 2% or less, with a coefficient's size taken as at least 86 μV/K and at most 500.", "If the real crystal has a gap, even HSE06 may leave it too narrow or closed, since the structure was relaxed without one, which can move the bonds that set it.", "The undoped crystal's own electrons and holes change the coefficient by 10 μV/K or more up to 10²⁰ per cm³ at 300 K, up to 10²¹ at 600 K and up to 10²¹ at 900 K, and the second set's often at heavier doping and lower temperature too. Those values hang on the overlap, and on giving electrons and holes the same relaxation time.", "The undoped values hang on the overlap, and the coefficient above all on the assumption that electrons and holes have the same relaxation time.", "The highest power factor is sought among the dopings of 10¹⁷ to 10²¹ per cm³ that give the coefficient the carriers' own sign, and leave the Fermi level within 0.5 eV of the overlap. At 600 and 900 K it is still rising at one of those limits. At 300, 600 and 900 K its coefficient is under 100 μV/K in size, so the carriers' own conduction of heat would leave a poor thermoelectric."]}, "run_times": {"this_property": ["r²SCAN+SOC single point with band energies, 30 runs (22 atoms, 240 k-points): from 31 s (bands at 9 k-points) to 6.9 min (bands at 103 k-points) on 16 vCPUs, summing to 57 min.", "Gaussian-process model of a hybrid's correction to the bands, 4 runs: 2 to 3 s each on 4 vCPUs (AMD EPYC), summing to 10 s.", "HSE06+SOC single point with band energies, 3 runs (22 atoms, 20 k-points, light settings): from 2.7 min (bands at 12 k-points) to 4.3 min (bands at 18 k-points) on 16 vCPUs (AMD EPYC), summing to 10 min.", "BoltzTraP2, band interpolation and Boltzmann transport, 2 runs (22 atoms, 10 bands, 2,441 irreducible k-points): 2.0 min each on 16 vCPUs (AMD EPYC).", "BoltzTraP2, band interpolation and Boltzmann transport, 2 runs (22 atoms, 10 bands): 86 s (2,441 irreducible k-points) and 2.5 min (2,132 irreducible k-points) on 4 vCPUs (Intel Xeon).", "BoltzTraP2, band interpolation and search for valleys (22 atoms, 10 bands, 702 irreducible k-points): 40 s on 4 vCPUs (Intel Xeon).", "Together these used 19 vCPU-hours."]}}